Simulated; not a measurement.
{"series": "On the (110) face of a rutile difluoride, a metal atom takes 1 Me₂amd in exchange for the surface's halide", "what_changes": "the compound", "about": "These values are gathered from the members' own records, and the series may have further members that aren't given here. A pair of members is compared in the methods that have both. The methods disagree on it if two put it in opposite orders, each by more than any stated margin, and it's otherwise too close to tell if one is within that margin. Signs are counted likewise. A percentage is null where the mean size is within the margin. Agreement between methods doesn't show that they're right.", "quantities": [{"quantity": "the energy to take up the last ligand from its acid, in eV", "methods_and_checks": ["A model of a step in thermal atomic layer etching. Materials and reagents are varied systematically, so this pair needn't be a known or workable etch. Each value is the energy of its equation's right side less the left, so a large positive one is a very unfavourable step. What isn't in square brackets is a gas. Each gas is the one written molecule, though some would condense or form dimers, as those of Al and Ga do strongly. Plane-wave PAW DFT, with no zero-point terms. Learned potentials proposed the structures, r²SCAN+rVV10 converged them, and any other method is a single point on those. RPBE has no dispersion term, so can put a state that dispersion binds, as it does a large adsorbed molecule, far too high. This sort missed our check against the temperatures at which chlorosilanes and TiCl₄ begin to etch fluoride powders, which tests only an order. Over 17 cases, the energy of an atom's whole removal from one flat face in r²SCAN+rVV10 put 28 of 38 like pairs (74%) in the measured order, where the mark was 75% and chance gives 50%. Those cases rest on seven slabs, and no other ligand or sort of surface was tested. With two or more ligands on the atom, one search alone can miss a far lower form. "], "members": [{"member": "MgF₂", "note": "[surface] + H(Me₂amd) → [Mg with 1 Me₂amd] + HF. Me₂amd is N,N'-dimethylacetamidinate.", "r²SCAN+rVV10": 0.41, "HSE06-D3(BJ)": 0.29, "rev-vdW-DF2": 0.47, "RPBE": 1.29, "ωB97M-V": 0.34}, {"member": "NiF₂", "note": "[surface] + H(Me₂amd) → [Ni with 1 Me₂amd] + HF. Me₂amd is N,N'-dimethylacetamidinate. rev-vdW-DF2 is less sure here.", "r²SCAN+rVV10": -0.93, "HSE06-D3(BJ)": -0.74, "rev-vdW-DF2": -1.08, "RPBE": 0.09, "ωB97M-V": -0.83}, {"member": "ZnF₂", "note": "[surface] + H(Me₂amd) → [Zn with 1 Me₂amd] + HF. Me₂amd is N,N'-dimethylacetamidinate.", "r²SCAN+rVV10": -0.58, "HSE06-D3(BJ)": -0.51, "rev-vdW-DF2": -0.51, "RPBE": 0.53, "ωB97M-V": -0.58}], "agreement": {"margin": 0.03, "all methods but RPBE": {"on_each_member's_sign": {"agree": 3, "disagree": 0}, "on_each_pair's_order": {"agree": 3, "disagree": 0}}, "all methods": {"on_each_member's_sign": {"agree": 1, "disagree": 2}, "on_each_pair's_order": {"agree": 3, "disagree": 0}}, "HSE06-D3(BJ) against r²SCAN+rVV10": {"on_each_member's_sign": {"agree": 3, "disagree": 0}, "on_each_pair's_order": {"agree": 3, "disagree": 0}, "mean_difference": 0.0467, "mean_absolute_difference_as_percent_of_the_mean_size": 19.8, "mean_absolute_difference_in_changes_between_members_as_percent_of_their_mean_size": 23.1}, "rev-vdW-DF2 against r²SCAN+rVV10": {"on_each_member's_sign": {"agree": 3, "disagree": 0}, "on_each_pair's_order": {"agree": 3, "disagree": 0}, "mean_difference": -0.00667, "mean_absolute_difference_as_percent_of_the_mean_size": 14.6, "mean_absolute_difference_in_changes_between_members_as_percent_of_their_mean_size": 16.4}, "ωB97M-V against r²SCAN+rVV10": {"on_each_member's_sign": {"agree": 3, "disagree": 0}, "on_each_pair's_order": {"agree": 3, "disagree": 0}, "mean_difference": 0.01, "mean_absolute_difference_as_percent_of_the_mean_size": 8.9, "mean_absolute_difference_in_changes_between_members_as_percent_of_their_mean_size": 12.7}, "RPBE against r²SCAN+rVV10": {"on_each_member's_sign": {"agree": 1, "disagree": 2}, "on_each_pair's_order": {"agree": 3, "disagree": 0}, "mean_difference": 1.0, "mean_absolute_difference_as_percent_of_the_mean_size": 156.8, "mean_absolute_difference_in_changes_between_members_as_percent_of_their_mean_size": 17.2}}}, {"quantity": "the energy for the atom to leave with its ligands, in eV", "methods_and_checks": ["A model of a step in thermal atomic layer etching. Materials and reagents are varied systematically, so this pair needn't be a known or workable etch. Each value is the energy of its equation's right side less the left, so a large positive one is a very unfavourable step. What isn't in square brackets is a gas. Each gas is the one written molecule, though some would condense or form dimers, as those of Al and Ga do strongly. Plane-wave PAW DFT, with no zero-point terms. Learned potentials proposed the structures, r²SCAN+rVV10 converged them, and any other method is a single point on those. RPBE has no dispersion term, so can put a state that dispersion binds, as it does a large adsorbed molecule, far too high. This sort missed our check against the temperatures at which chlorosilanes and TiCl₄ begin to etch fluoride powders, which tests only an order. Over 17 cases, the energy of an atom's whole removal from one flat face in r²SCAN+rVV10 put 28 of 38 like pairs (74%) in the measured order, where the mark was 75% and chance gives 50%. Those cases rest on seven slabs, and no other ligand or sort of surface was tested. With two or more ligands on the atom, one search alone can miss a far lower form. "], "members": [{"member": "MgF₂", "note": "[Mg with 1 Me₂amd] → [vacancy] + MgF(Me₂amd). In r²SCAN+rVV10 the vacancy can heal by 1.0 eV.", "r²SCAN+rVV10": 5.72, "HSE06-D3(BJ)": 5.53, "rev-vdW-DF2": 4.93, "RPBE": 3.13, "ωB97M-V": 5.56}, {"member": "NiF₂", "note": "[Ni with 1 Me₂amd] → [vacancy] + NiF(Me₂amd). In r²SCAN+rVV10 the vacancy can heal by 0.9 eV. HSE06-D3(BJ) and rev-vdW-DF2 are less sure here.", "r²SCAN+rVV10": 5.98, "HSE06-D3(BJ)": 5.37, "rev-vdW-DF2": 4.63, "RPBE": 2.27, "ωB97M-V": 5.96}, {"member": "ZnF₂", "note": "[Zn with 1 Me₂amd] → [vacancy] + ZnF(Me₂amd). In r²SCAN+rVV10 the vacancy can heal by 0.7 eV.", "r²SCAN+rVV10": 4.46, "HSE06-D3(BJ)": 3.91, "rev-vdW-DF2": 3.53, "RPBE": 1.33, "ωB97M-V": 4.29}], "agreement": {"margin": 0.03, "all methods but RPBE": {"on_each_member's_sign": {"agree": 3, "disagree": 0}, "on_each_pair's_order": {"agree": 2, "disagree": 1}}, "all methods": {"on_each_member's_sign": {"agree": 3, "disagree": 0}, "on_each_pair's_order": {"agree": 2, "disagree": 1}}, "HSE06-D3(BJ) against r²SCAN+rVV10": {"on_each_member's_sign": {"agree": 3, "disagree": 0}, "on_each_pair's_order": {"agree": 2, "disagree": 1}, "mean_difference": -0.45, "mean_absolute_difference_as_percent_of_the_mean_size": 8.4, "mean_absolute_difference_in_changes_between_members_as_percent_of_their_mean_size": 27.6}, "rev-vdW-DF2 against r²SCAN+rVV10": {"on_each_member's_sign": {"agree": 3, "disagree": 0}, "on_each_pair's_order": {"agree": 2, "disagree": 1}, "mean_difference": -1.02, "mean_absolute_difference_as_percent_of_the_mean_size": 19.0, "mean_absolute_difference_in_changes_between_members_as_percent_of_their_mean_size": 36.8}, "ωB97M-V against r²SCAN+rVV10": {"on_each_member's_sign": {"agree": 3, "disagree": 0}, "on_each_pair's_order": {"agree": 3, "disagree": 0}, "mean_difference": -0.117, "mean_absolute_difference_as_percent_of_the_mean_size": 2.2, "mean_absolute_difference_in_changes_between_members_as_percent_of_their_mean_size": 9.9}, "RPBE against r²SCAN+rVV10": {"on_each_member's_sign": {"agree": 3, "disagree": 0}, "on_each_pair's_order": {"agree": 2, "disagree": 1}, "mean_difference": -3.14, "mean_absolute_difference_as_percent_of_the_mean_size": 58.4, "mean_absolute_difference_in_changes_between_members_as_percent_of_their_mean_size": 73.7}}}, {"quantity": "the energy of the whole removal from this site, in eV", "methods_and_checks": ["A model of a step in thermal atomic layer etching. Materials and reagents are varied systematically, so this pair needn't be a known or workable etch. Each value is the energy of its equation's right side less the left, so a large positive one is a very unfavourable step. What isn't in square brackets is a gas. Each gas is the one written molecule, though some would condense or form dimers, as those of Al and Ga do strongly. Plane-wave PAW DFT, with no zero-point terms. Learned potentials proposed the structures, r²SCAN+rVV10 converged them, and any other method is a single point on those. RPBE has no dispersion term, so can put a state that dispersion binds, as it does a large adsorbed molecule, far too high. This sort missed our check against the temperatures at which chlorosilanes and TiCl₄ begin to etch fluoride powders, which tests only an order. Over 17 cases, the energy of an atom's whole removal from one flat face in r²SCAN+rVV10 put 28 of 38 like pairs (74%) in the measured order, where the mark was 75% and chance gives 50%. Those cases rest on seven slabs, and no other ligand or sort of surface was tested. With two or more ligands on the atom, one search alone can miss a far lower form. "], "members": [{"member": "MgF₂", "note": "[surface] + H(Me₂amd) → [vacancy] + MgF(Me₂amd) + HF. In r²SCAN+rVV10 the vacancy can heal by 1.0 eV.", "r²SCAN+rVV10": 6.13, "HSE06-D3(BJ)": 5.82, "rev-vdW-DF2": 5.41, "RPBE": 4.42, "ωB97M-V": 5.9}, {"member": "NiF₂", "note": "[surface] + H(Me₂amd) → [vacancy] + NiF(Me₂amd) + HF. In r²SCAN+rVV10 the vacancy can heal by 0.9 eV. HSE06-D3(BJ) and rev-vdW-DF2 are less sure here.", "r²SCAN+rVV10": 5.05, "HSE06-D3(BJ)": 4.63, "rev-vdW-DF2": 3.55, "RPBE": 2.36, "ωB97M-V": 5.13}, {"member": "ZnF₂", "note": "[surface] + H(Me₂amd) → [vacancy] + ZnF(Me₂amd) + HF. In r²SCAN+rVV10 the vacancy can heal by 0.7 eV.", "r²SCAN+rVV10": 3.88, "HSE06-D3(BJ)": 3.4, "rev-vdW-DF2": 3.02, "RPBE": 1.86, "ωB97M-V": 3.72}], "agreement": {"margin": 0.03, "all methods but RPBE": {"on_each_member's_sign": {"agree": 3, "disagree": 0}, "on_each_pair's_order": {"agree": 3, "disagree": 0}}, "all methods": {"on_each_member's_sign": {"agree": 3, "disagree": 0}, "on_each_pair's_order": {"agree": 3, "disagree": 0}}, "HSE06-D3(BJ) against r²SCAN+rVV10": {"on_each_member's_sign": {"agree": 3, "disagree": 0}, "on_each_pair's_order": {"agree": 3, "disagree": 0}, "mean_difference": -0.403, "mean_absolute_difference_as_percent_of_the_mean_size": 8.0, "mean_absolute_difference_in_changes_between_members_as_percent_of_their_mean_size": 7.6}, "rev-vdW-DF2 against r²SCAN+rVV10": {"on_each_member's_sign": {"agree": 3, "disagree": 0}, "on_each_pair's_order": {"agree": 3, "disagree": 0}, "mean_difference": -1.03, "mean_absolute_difference_as_percent_of_the_mean_size": 20.5, "mean_absolute_difference_in_changes_between_members_as_percent_of_their_mean_size": 34.7}, "ωB97M-V against r²SCAN+rVV10": {"on_each_member's_sign": {"agree": 3, "disagree": 0}, "on_each_pair's_order": {"agree": 3, "disagree": 0}, "mean_difference": -0.103, "mean_absolute_difference_as_percent_of_the_mean_size": 3.1, "mean_absolute_difference_in_changes_between_members_as_percent_of_their_mean_size": 13.8}, "RPBE against r²SCAN+rVV10": {"on_each_member's_sign": {"agree": 3, "disagree": 0}, "on_each_pair's_order": {"agree": 3, "disagree": 0}, "mean_difference": -2.14, "mean_absolute_difference_as_percent_of_the_mean_size": 42.6, "mean_absolute_difference_in_changes_between_members_as_percent_of_their_mean_size": 43.6}}}, {"quantity": "the energy of the whole removal from the bulk crystal, in eV", "methods_and_checks": ["A model of a step in thermal atomic layer etching. Materials and reagents are varied systematically, so this pair needn't be a known or workable etch. Each value is the energy of its equation's right side less the left, so a large positive one is a very unfavourable step. What isn't in square brackets is a gas. Each gas is the one written molecule, though some would condense or form dimers, as those of Al and Ga do strongly. Plane-wave PAW DFT, with no zero-point terms. Learned potentials proposed the structures, r²SCAN+rVV10 converged them, and any other method is a single point on those. RPBE has no dispersion term, so can put a state that dispersion binds, as it does a large adsorbed molecule, far too high. This sort missed our check against the temperatures at which chlorosilanes and TiCl₄ begin to etch fluoride powders, which tests only an order. Over 17 cases, the energy of an atom's whole removal from one flat face in r²SCAN+rVV10 put 28 of 38 like pairs (74%) in the measured order, where the mark was 75% and chance gives 50%. Those cases rest on seven slabs, and no other ligand or sort of surface was tested. With two or more ligands on the atom, one search alone can miss a far lower form. "], "members": [{"member": "MgF₂", "note": "[Mg's share of the crystal] + H(Me₂amd) → MgF(Me₂amd) + HF.", "r²SCAN+rVV10": 4.29, "HSE06-D3(BJ)": 4.11, "rev-vdW-DF2": 3.8, "RPBE": 3.09, "ωB97M-V": 4.13}, {"member": "NiF₂", "note": "[Ni's share of the crystal] + H(Me₂amd) → NiF(Me₂amd) + HF.", "r²SCAN+rVV10": 3.09, "HSE06-D3(BJ)": 2.82, "rev-vdW-DF2": 2.03, "RPBE": 1.27, "ωB97M-V": 3.14}, {"member": "ZnF₂", "note": "[Zn's share of the crystal] + H(Me₂amd) → ZnF(Me₂amd) + HF.", "r²SCAN+rVV10": 2.71, "HSE06-D3(BJ)": 2.39, "rev-vdW-DF2": 2.09, "RPBE": 1.31, "ωB97M-V": 2.59}], "agreement": {"margin": 0.03, "all methods but RPBE": {"on_each_member's_sign": {"agree": 3, "disagree": 0}, "on_each_pair's_order": {"agree": 2, "disagree": 1}}, "all methods": {"on_each_member's_sign": {"agree": 3, "disagree": 0}, "on_each_pair's_order": {"agree": 2, "disagree": 1}}, "HSE06-D3(BJ) against r²SCAN+rVV10": {"on_each_member's_sign": {"agree": 3, "disagree": 0}, "on_each_pair's_order": {"agree": 3, "disagree": 0}, "mean_difference": -0.257, "mean_absolute_difference_as_percent_of_the_mean_size": 7.6, "mean_absolute_difference_in_changes_between_members_as_percent_of_their_mean_size": 8.9}, "rev-vdW-DF2 against r²SCAN+rVV10": {"on_each_member's_sign": {"agree": 3, "disagree": 0}, "on_each_pair's_order": {"agree": 2, "disagree": 1}, "mean_difference": -0.723, "mean_absolute_difference_as_percent_of_the_mean_size": 21.5, "mean_absolute_difference_in_changes_between_members_as_percent_of_their_mean_size": 36.1}, "ωB97M-V against r²SCAN+rVV10": {"on_each_member's_sign": {"agree": 3, "disagree": 0}, "on_each_pair's_order": {"agree": 3, "disagree": 0}, "mean_difference": -0.0767, "mean_absolute_difference_as_percent_of_the_mean_size": 3.3, "mean_absolute_difference_in_changes_between_members_as_percent_of_their_mean_size": 13.3}, "RPBE against r²SCAN+rVV10": {"on_each_member's_sign": {"agree": 3, "disagree": 0}, "on_each_pair's_order": {"agree": 2, "disagree": 1}, "mean_difference": -1.47, "mean_absolute_difference_as_percent_of_the_mean_size": 43.8, "mean_absolute_difference_in_changes_between_members_as_percent_of_their_mean_size": 39.2}}}]}